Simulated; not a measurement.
{"formula": "YbSeO4", "space_group": "Cmcm", "property": "electric field gradients and quadrupole couplings", "method": {"name": "r²SCAN", "program": "dft", "known_error": "In our tests on 74 crystals, 83 quadrupole couplings of various elements lay typically 10% from the measured ones, and within 25% four times in five, though small ones can be far off."}, "notes": ["The gradients are for atoms at rest. Vzz is the tensor's principal value of largest size. A coupling is the size of eQVzz/h, for the isotope's tabulated quadrupole moment Q (Stone, IAEA, INDC(NDS)-0833, 2021). A site's number counts its element's sites in the structure's order.", "Spin–orbit coupling is left out, which can move the gradients at and beside Yb. In our tests it moved some heavy elements' by next to nothing, and Bi's in Bi₂Se₃ by over half.", "The remaining notes are on the crystal's structure and ground state.", "r²SCAN binds trivalent Yb too weakly, by about 0.6 eV for each Yb atom beyond its usual error, and divalent YbCl₂ by 0.4, in our tests against measurement."], "caution": "Some of these results are doubtful; see the notes after them.", "structure": {"cell": {"a": 7.212, "b": 6.43, "c": 7.187}, "sites": [["Yb", "4c", 0, 0.1338, 0.25], ["Se", "4c", 0, 0.6407, 0.25], ["O", "8f", 0, 0.1953, 0.5687], ["O", "8g", 0.1839, 0.4824, 0.25]], "relaxed_in": "r²SCAN", "starting_structure": "a calculated one from the Open Quantum Materials Database"}, "values": {"sites": {"Yb": {"Vzz_1e21_V_per_m2": null}, "Se": {"Vzz_1e21_V_per_m2": -1.21, "asymmetry": 0.33}, "O1": {"Vzz_1e21_V_per_m2": 16.6, "asymmetry": 0.08, "Vzz_axis": "towards a neighbouring Se", "isotope": "17O", "quadrupole_coupling_size_MHz": 10.2, "highest_NQR_line_MHz": 3.07}, "O2": {"Vzz_1e21_V_per_m2": 16.1, "asymmetry": 0.18, "Vzz_axis": "towards a neighbouring Se", "isotope": "17O", "quadrupole_coupling_size_MHz": 9.94, "highest_NQR_line_MHz": 2.96}}}, "ground_state": {"method": "r²SCAN", "program": "dft", "energy_above_hull_meV_per_atom": 186, "magnetic_order": "none"}, "notes_on_the_results": {"notes": ["In 10²¹ V/m², Vzz comes out as −8.58 (asymmetry 0.87) at Yb. That isn't given as a value, since the f shell may be partly filled, and this calculation can't be relied on for which of its orbitals are filled.", "By Löwdin's projections, O1's p orbital along the axis of Vzz holds 1.36 electrons, and the two across it 1.78 each on average; O2's p orbital along the axis of Vzz holds 1.36 electrons, and the two across it 1.78 each on average. These counts move charge from anions to cations, so they compare only between sites with like neighbours, and to about 0.03 electron. In our tests such counts followed large changes of a gradient, but not always those of about 10%.", "At Se, a coarser mesh of k-points may change the gradient by up to a quarter, or by 0.04 × 10²¹ V/m² where it is small.", "Where the asymmetry is near 1, Vzz's sign and axis say little.", "The remaining notes are on the crystal's structure and ground state.", "Another structure of this formula, one built by analogy with a form of CaSeO₄, in space group Cmce, lies 61 meV per atom below the crystal.", "r²SCAN puts ytterbium's filled 4f states too high, which often closes a gap. In that functional the crystal's electrons nearly fill whole bands, so the real one may well be a semiconductor.", "Spin–orbit coupling takes the ground state's density of states at the Fermi level from 0.50 to 0.00 per eV per atom. So large a change may come from a sharp peak, and is then unreliable."]}, "run_times": {"this_property": ["r²SCAN single point with electric field gradients (12 atoms, 1,176 k-points): 30 s on 16 vCPUs (Intel Xeon).", "r²SCAN single point with electric field gradients (12 atoms, 500 k-points): 15 s on 4 vCPUs (AMD EPYC).", "r²SCAN single point (12 atoms, 500 k-points): 35 s on 4 vCPUs (Intel Xeon).", "Together these used 11 vCPU-minutes."]}}